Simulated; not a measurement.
{"formula": "SrCa2BiN", "space_group": "P4/mmm", "property": "point defect", "of": {"defect": "Ca vacancy"}, "method": {"name": "HSE06 supercell at one k-point, with the atoms held where r²SCAN+rVV10 left them after a search in PBEsol, and corrected for its size", "program": "VASP 6.6.1, with our DFT code for the band gap and the permittivities, our DFT code for the step to the valence-band top, and pydefect 0.10.1 for the correction", "known_error": "This sort of defect wasn't checked systematically, but donors' levels deeper than 0.1 eV were 0.3 eV from measured ones on average, and anion vacancies' 0.5 eV. Any check of this hybrid's levels against measurement, here or in the notes, used r²SCAN's step from the supercell's highest filled level to the valence-band top. None was repeated with the hybrid's own step, which is used here. That step is calculated in our DFT code, and is taken to be the same in VASP."}, "notes": ["Charges from +2 to −2 were calculated, in a supercell of 50 atoms whose images lie 11.1 Å apart. There, at one mean-value k-point, away from Γ, VASP relaxed twelve defect structures with PBEsol, and then, with r²SCAN+rVV10, the best at each charge that the defect held. A relaxation stops, often at its first step in the second functional, once it is predicted to gain under 4 meV more in the first or 8 meV in the second, and that gain is counted. One that runs out of steps may have up to 50 meV left. The size correction (after Kumagai and Oba) uses a static permittivity of 24 to 31 by axis, from our DFT code's perturbation theory with r²SCAN. That functional gives this crystal a direct gap of only 0.51 eV, so the permittivity is a rough one, from a coarse k-mesh that avoids the points of high symmetry.", "At a charge of 0 or above, the vacancy's holes can bond the anions around it in many ways. So further starting structures brought those anions together, or moved one towards the empty site. The most promising new structures, if any, were also relaxed in r²SCAN+rVV10, and count where it finds them clearly lower. A still lower one isn't ruled out.", "A shallow level's depth isn't the hybrid's own, since the model takes its mass and permittivity from the study in r²SCAN.", "The remaining notes are on the crystal's structure and ground state.", "The ground state's two gaps alone don't show whether spin–orbit coupling has inverted the bands.", "Without spin–orbit coupling, the gap in r²SCAN+rVV10 of a compound of Pb, Bi or Po can be far wider than the real one, as it is in PbTe and Bi₂Te₃.", "With spin–orbit coupling a gap in r²SCAN+rVV10 is usually too narrow, unless the bands are inverted, so it needn't be nearer the real one than the gap without."], "caution": "Some of these results are doubtful; see the notes after them.", "values": {"host_band_gap_eV": 0.83, "stable_charges": [0, -1, -2], "transition_levels": [{"charges": "0/-1", "above_valence_band_eV": 0.0, "below_conduction_band_eV": 0.83, "kind": "shallow acceptor"}, {"charges": "-1/-2", "above_valence_band_eV": 0.02, "below_conduction_band_eV": 0.81, "kind": "shallow acceptor"}]}, "structure": {"cell": {"a": 4.905, "c": 5.155}, "sites": [["Sr", "1a", 0, 0, 0], ["Ca", "2e", 0, 0.5, 0.5], ["Bi", "1c", 0.5, 0.5, 0], ["N", "1b", 0, 0, 0.5]], "relaxed_in": "r²SCAN+rVV10", "starting_structure": "a calculated one from the Alexandria database"}, "ground_state": {"method": "r²SCAN+rVV10", "program": "our DFT code", "energy_above_hull_meV_per_atom": 20, "magnetic_order": "none"}, "notes_on_the_results": {"notes": ["VASP then ran HSE06 on three of the defect's structures and on the perfect cell, with the atoms held. Those are the states that were stable in r²SCAN or might become so, and the hybrid hasn't tested any other charge. The valence-band top is the perfect cell's highest level, moved by HSE06's own step from its k-point to the true top, and the gap of 0.8 eV is HSE06's by our DFT code. These values leave out spin–orbit coupling, which narrows the ground state's gap by 0.30 eV. The step from the perfect cell's highest filled level to the valence-band top is 0.47 eV, by two HSE06 runs in our DFT code on r²SCAN+rVV10's structures: the perfect supercell at its one k-point, and the crystal's own cell on a k-mesh. Having only one k-point shifts that level, usually downwards through the exact exchange, and counting the step from it cancels that error.", "A hybrid can put a charge's structures and spins in another order than r²SCAN+rVV10 does, and tends to favour bonds between anions. So any other one that r²SCAN+rVV10 had relaxed was to be repeated too, if by r²SCAN+rVV10's differences of energy it would come within 0.2 eV of being stable in HSE06, within 0.5 eV at a charge that HSE06 hadn't yet run, or within 0.8 eV where it has more such bonds than r²SCAN+rVV10's choice. None came so near.", "As the Fermi level rises through the gap, the defect's charge goes from 0 to −1, then −2. (0/−1) is shallow: no deeper state of its hole was found, and a hydrogen-like model with a calculated band mass of 0.22 free-electron masses binds it by under 0.01 eV. (−1/−2) is shallow: no deeper state of its hole was found, and a hydrogen-like model with a calculated band mass of 0.22 free-electron masses binds it by roughly 0.018 eV. No positive state was found to be stable in the gap (though the crossing (+1/−2) lies only 0.03 eV inside the valence band).", "Counting from the valence-band top, the study from r²SCAN+rVV10's energies, in the same gap, has (0/−1) shallow, under 0.01 eV from the valence-band top by a hydrogen-like model; (−1/−2) shallow, about 0.018 eV from the valence-band top by a hydrogen-like model.", "At a charge of −2, its 2 nearest N (at first 2.45 Å away) move about 0.25 Å outwards.", "In HSE06 some of the charge is in a band at a charge of −1, so that state is left out.", "At a charge of +1, HSE06 leaves a force of 1.9 eV/Å, net of any in the perfect cell, on an atom of a localised state that misses being stable by 0.10 eV, so that state might gain up to some tenths of an eV by relaxing.", "These further numbers aren't settled. A state at a charge of −1 isn't counted, since some of the charge is in a band. If it is counted, then by HSE06's own states, at +1, −1 and −2, (−1/−2) lies 0.10 eV inside the valence band. The energy of so spread a hole depends on the cell. At its one k-point, the perfect crystal's highest filled level lies 0.47 eV below the valence-band top, and the hole gains up to 0.11 eV by exchange with itself."]}, "run_times": {"this_property": ["Our DFT code, r²SCAN single point, 2 runs (5 atoms): 6 s (5×5×5 k-mesh) and 8 s (320 k-points) on 4 vCPUs (AMD EPYC).", "Our DFT code, r²SCAN single point with band energies, 2 runs (5 atoms, 192 k-points): 6 s (bands at 3 k-points) and 10 s (bands at 113 k-points) on 4 vCPUs (AMD EPYC).", "Our DFT code, HSE06 single point (5 atoms, 128 k-points): 16 s on 16 vCPUs (Intel Xeon).", "Our DFT code, r²SCAN single point with band energies (5 atoms, 216 k-points, bands at 4 k-points): 5 s on 4 vCPUs (Intel Xeon).", "Our DFT code, r²SCAN DFPT permittivity and Born charges with their ground state (5 atoms, 5×5×5 k-mesh): 3.0 min on 4 vCPUs (Intel Xeon).", "Our DFT code, r²SCAN DFPT Γ-point phonons with their ground state (5 atoms, 5×5×5 k-mesh): 9.0 min on 4 vCPUs (Intel Xeon).", "pydefect, finite-size charge corrections, 14 runs: 2 to 3 s each on 4 vCPUs, summing to 34 s.", "Our DFT code, HSE06 single point of the perfect supercell for the step to the valence-band top (50 atoms, 1 k-point): 81 s on 16 vCPUs (Intel Xeon).", "Our DFT code, HSE06 single point with band edges for the step to the valence-band top (5 atoms, 125 k-points): 34 s on 16 vCPUs (Intel Xeon).", "Its runs, timed or not, include those on the perfect crystal, and the semilocal search for the defect's structures."]}}